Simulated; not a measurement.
{"formula": "La2Mg4RuIr", "space_group": "Amm2", "property": "Mössbauer parameters", "of": {"nucleus": "193Ir"}, "method": {"name": "r²SCAN", "program": "dft", "known_error": "These runs use's own PAW data, which differ from the ground state's."}, "notes": ["Spin–orbit coupling is left out, which can move the gradients at and beside Ir. In our tests it moved some heavy elements' by next to nothing, and Bi's in Bi₂Se₃ by over half."], "caution": "The crystal's structure or ground state is in some doubt; see the notes after the results.", "values": {"sites": {"Ir": {"isomer_shift_mm_per_s": 1.76, "quadrupole_splitting_mm_per_s": 4.64, "Vzz_1e21_V_per_m2": 29.5, "asymmetry": 0.36, "Vzz_axis": "along c (towards a neighbouring La)"}}}, "structure": {"cell": {"a": 8.131, "b": 4.445, "c": 10.23}, "sites": [["La", "2a", 0, 0, 0], ["La", "2b", 0.5, 0, 0.1014], ["Mg", "4c", 0.1968, 0, 0.7064], ["Mg", "4c", 0.3061, 0, 0.3834], ["Ru", "2a", 0, 0, 0.2348], ["Ir", "2b", 0.5, 0, 0.8302]], "relaxed_in": "r²SCAN", "starting_structure": "a calculated one from the Open Quantum Materials Database"}, "ground_state": {"method": "r²SCAN", "program": "dft", "energy_above_hull_meV_per_atom": 23, "magnetic_order": "none"}, "notes_on_the_results": {"notes": ["The parameters are for atoms at rest. Velocities are for the γ ray of 73 keV. The splitting has the sign of eQVzz, for the ground level's tabulated quadrupole moment Q of +751 mb (Stone, IAEA, INDC(NDS)-0833, 2021).", "By Löwdin's projections in the DFT code, Ir's d orbitals hold 8.51 electrons, and dxy + dx²−y² − (dxz + dyz)/2 − dz² is +0.14, with z along the axis of Vzz. These counts move charge from anions to cations, so they compare only between sites with like neighbours, and to about 0.03 electron. A positive imbalance makes Vzz more positive, but uneven p orbitals, which aren't counted, often outweigh it.", "The isomer shift is against Ir metal, from the density at the nucleus by a straight line that is fitted to the measured shifts of 7 sites. So few sites make the known error itself unsure, and five of them are complex ions, which we calculated in salts of our own choice.", "The remaining notes are on the crystal's structure and ground state.", "The crystal's relaxation moved far from the starting structure."]}, "run_times": {"this_property": ["r²SCAN single point with electric field gradients (8 atoms, 2,160 k-points): 4.4 min on 4 vCPUs (Intel Xeon).", "r²SCAN single point with electric field gradients on a coarser k-mesh as a check (8 atoms, 1,024 k-points): 2.3 min on 4 vCPUs (Intel Xeon).", "r²SCAN single point (8 atoms, 480 k-points): 28 s on 4 vCPUs (AMD EPYC).", "Together these used 29 vCPU-minutes."]}}